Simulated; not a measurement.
{"formula": "Ca2MnP2", "space_group": "Ibam", "property": "orbital make-up of the electronic states", "method": {"name": "r²SCAN, with Löwdin's projections of the states", "program": "our DFT code", "known_error": "In our tests on 61 crystals, our DFT code and VASP agreed within 0.05 eV on a centre and 1 point on a share nine times in ten, but another choice of orbitals often changes a share by 10 to 60% of itself, and typically moves a centre by 0.1 eV, or by 0.3 for an early metal's d and 0.7 for a metal's p."}, "notes": ["Our DFT code projects the states on free atoms' orbitals, made orthogonal by Löwdin's method, and our own script averages over energy, so counts and shares are approximate.", "A shell's centre is the mean energy of the middle 80% of its filled states, over all its element's atoms, and its marks are the means around their 10% and 90% points. Its count includes its share of the bonds, so a formally empty shell has one too.", "Energies are from the valence-band top, and states are counted down to −12 eV, or −17 for P 3p. A shell may have gaps between its marks, so its centre is a mean and needn't be a level. Weight in a distant band can pull a mark far out, and the centre too.", "The shares of the highest filled and the lowest empty state are means over any states that are degenerate with them. Those within 0.3 eV can differ, since a flatter band nearby can outweigh that state.", "The rest of the states lies in shells that aren't named, such as most elements' outer s, or in no orbital, as between the atoms. Most metals' empty p shells aren't projected on, so their neighbours' counts and shares take in part of that weight.", "The empty d shell of Ca is projected on for the shares, and not for the counts.", "The d shell of Ca is wide enough to take in part of the neighbours' states, so its weight in the filled states can be too high.", "The remaining notes are on the crystal's structure and ground state.", "r²SCAN can choose the wrong magnetic order, or give one to a crystal that really has none."], "caution": "The crystal's structure or ground state is in some doubt; see the notes after the results.", "structure": {"cell": {"a": 6.435, "b": 11.781, "c": 5.842}, "sites": [["Ca", "8j", 0.1761, 0.3571, 0], ["Mn", "4a", 0, 0, 0.25], ["P", "8j", 0.2218, 0.1121, 0]], "relaxed_in": "r²SCAN", "starting_structure": "a calculated one from the Alexandria database"}, "values": {"filled_shells": {"Mn 3d": {"electrons_per_atom": 5.6, "centre_eV": -2.61, "lower_mark_eV": -3.8, "upper_mark_eV": -0.6}, "P 3p": {"electrons_per_atom": 4.7, "centre_eV": -2.08, "lower_mark_eV": -3.8, "upper_mark_eV": -0.5}}, "shares_within_0.3_eV_of_the_valence_band_top_percent": {"P 3p": 56, "Mn 3d": 26, "Ca 3d": 14, "the rest": 4}, "shares_within_0.3_eV_of_the_conduction_band_bottom_percent": {"Ca 3d": 51, "Mn 3d": 32, "P 3p": 5, "the rest": 12}, "shares_of_the_highest_filled_state_percent": {"P 3p": 46, "Mn 3d": 42, "Ca 3d": 9, "the rest": 3}, "shares_of_the_lowest_empty_state_percent": {"Ca 3d": 66, "Mn 3d": 19, "P 3p": 6, "the rest": 9}}, "ground_state": {"method": "r²SCAN", "program": "our DFT code", "energy_above_hull_meV_per_atom": 0, "magnetic_order": "antiferromagnetic"}, "notes_on_the_results": {"notes": ["The remaining notes are on the crystal's structure and ground state.", "Without a U, the gap in r²SCAN of a compound with moments on an open d shell can be several times too narrow."]}, "run_times": {"this_property": ["Our DFT code, r²SCAN single point with density of states, 2 runs (20 atoms, 5×5×5 k-mesh, 11×11×11 k-mesh for the density of states, spin-polarised): 4.2 to 4.3 min each on 16 vCPUs (AMD EPYC).", "Of these, the runs added for the analysis of the shells (methods run: r²SCAN) used 68 vCPU-minutes.", "Of these, the runs added for the analysis of the band edges (methods run: r²SCAN) used 69 vCPU-minutes.", "A calculation may also rest on runs that weren't added for it."]}}